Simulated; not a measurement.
{"formula": "Sr7SnN6", "space_group": "Pbcn", "property": "orbital make-up of the electronic states", "method": {"name": "r²SCAN, with Löwdin's projections of the states", "program": "our DFT code", "known_error": "In our tests on 61 crystals, our DFT code and VASP agreed within 0.05 eV on a centre and 1 point on a share nine times in ten, but another choice of orbitals often changes a share by 10 to 60% of itself, and typically moves a centre by 0.1 eV, or by 0.3 for an early metal's d and 0.7 for a metal's p."}, "notes": ["Our DFT code projects the states on free atoms' orbitals, made orthogonal by Löwdin's method, and our own script averages over energy, so counts and shares are approximate.", "A shell's centre is the mean energy of the middle 80% of its filled states, over all its element's atoms, and its marks are the means around their 10% and 90% points. Its count includes its share of the bonds, so a formally empty shell has one too.", "What a shell has below the lowest energy that is counted, as in the 2s bands of N, O and F, is left out, so its count can be short.", "Energies are from the valence-band top, and states are counted down to −12 eV, or −17 for Sn 5s. A shell may have gaps between its marks, so its centre is a mean and needn't be a level. Weight in a distant band can pull a mark far out, and the centre too.", "The shares of the highest filled and the lowest empty state are means over any states that are degenerate with them. Those within 0.3 eV can differ, since a flatter band nearby can outweigh that state.", "The empty d shell of Sr is projected on for the shares, and not for the counts.", "The d shell of Sr is wide enough to take in part of the neighbours' states, so its weight in the filled states can be too high.", "These states are calculated without spin–orbit coupling, which would split Sn 5p.", "The remaining notes are on the crystal's structure and ground state.", "The gap in r²SCAN is typically 20 to 30% too narrow, by our tests."], "caution": "Some of these results are doubtful; see the notes after them.", "structure": {"cell": {"a": 11.758, "b": 6.643, "c": 14.096}, "sites": [["Sr", "4c", 0, 0.0612, 0.25], ["Sr", "8d", 0.0355, 0.2308, 0.5212], ["Sr", "8d", 0.2079, 0.3976, 0.1149], ["Sr", "8d", 0.2337, 0.3437, 0.8723], ["Sn", "4c", 0, 0.5661, 0.25], ["N", "8d", 0.0573, 0.3819, 0.3601], ["N", "8d", 0.1336, 0.2471, 0.7038], ["N", "8d", 0.165, 0.0931, 0.9938]], "relaxed_in": "r²SCAN", "starting_structure": "a calculated one from the Materials Project"}, "values": {"filled_shells": {"Sn 5s": {"electrons_per_atom": 1.0, "centre_eV": -7.79, "lower_mark_eV": -13.5, "upper_mark_eV": -5.3}, "Sn 5p": {"electrons_per_atom": 1.3, "centre_eV": -2.66, "lower_mark_eV": -2.9, "upper_mark_eV": -2.1}, "N 2p": {"electrons_per_atom": 4.7, "centre_eV": -0.99, "lower_mark_eV": -2.7, "upper_mark_eV": -0.2}}, "shares_within_0.3_eV_of_the_valence_band_top_percent": {"N 2p": 79, "Sr 4d": 15, "the rest": 5}, "shares_within_0.3_eV_of_the_conduction_band_bottom_percent": {"Sr 4d": 14, "N 2p": 9, "Sn 5s": 3, "the rest": 74}, "shares_of_the_highest_filled_state_percent": {"N 2p": 84, "Sr 4d": 12, "the rest": 4}, "shares_of_the_lowest_empty_state_percent": {"Sr 4d": 11, "N 2p": 4, "Sn 5s": 3, "the rest": 82}}, "ground_state": {"method": "r²SCAN", "program": "our DFT code", "energy_above_hull_meV_per_atom": 28, "magnetic_order": "none"}, "notes_on_the_results": {"notes": ["The rest of the states lies in shells that aren't named, such as most elements' outer s, or in no orbital, as between the atoms. At the conduction-band bottom it is so large that the named shells are a poor description. Most metals' empty p shells aren't projected on, so their neighbours' counts and shares take in part of that weight."]}, "run_times": {"this_property": ["Our DFT code, r²SCAN single point with density of states, 2 runs (56 atoms, 36 k-points, 180-point k-mesh for the density of states): 2.2 to 3.3 min each on 16 vCPUs (AMD EPYC).", "Of these, the runs added for the analysis of the shells (methods run: r²SCAN) used 35 vCPU-minutes.", "Of these, the runs added for the analysis of the band edges (methods run: r²SCAN) used 53 vCPU-minutes.", "A calculation may also rest on runs that weren't added for it."]}}